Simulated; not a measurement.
{"formula": "SrPd2GaAl", "space_group": "P4/nmm", "property": "plasma frequency and Fermi velocity", "method": {"name": "r²SCAN", "program": "The DFT code and BoltzTraP2 26.3.1", "known_error": "In our tests on 28 metals, its plasma frequencies missed the measured ones by 13% in the median and were mostly too high, most of all in the magnets Fe and FeSn, at 1.7 and 2.6 times the measured."}, "notes": ["BoltzTraP2 interpolated the bands from 660 irreducible k-points. The sums over the Fermi surface are at 300 K, without spin–orbit coupling. The plasma frequency is Drude's, unscreened. All electrons are taken to have one mean free path λ, which isn't calculated. Correlations that make electrons heavier are left out."], "values": {"plasma_frequency_eV": 4.86, "rms_fermi_velocity_1e5_m_per_s": 5.68, "resistivity_times_mean_free_path_1e-16_ohm_m2": 12.9, "lowest_plasma_frequency_eV": 3.99, "highest_plasma_frequency_eV": 5.24, "resistivity_times_mean_free_path_along_best_axis_1e-16_ohm_m2": 10.6, "resistivity_times_mean_free_path_along_worst_axis_1e-16_ohm_m2": 23.0}, "structure": {"origin_choice": 2, "cell": {"a": 4.38, "c": 10.398}, "sites": [["Sr", "2c", 0.25, 0.25, 0.2427], ["Pd", "2a", 0.75, 0.25, 0], ["Pd", "2c", 0.25, 0.25, 0.6287], ["Ga", "2c", 0.25, 0.25, 0.878], ["Al", "2b", 0.75, 0.25, 0.5]], "relaxed_in": "r²SCAN", "starting_structure": "a calculated one from the Open Quantum Materials Database"}, "ground_state": {"method": "r²SCAN", "program": "dft", "energy_above_hull_meV_per_atom": 36, "magnetic_order": "none"}, "notes_on_the_results": {"notes": ["The plasma frequency is 5.24 eV in the ab plane and 3.99 along c, with a root mean square of 4.86. On their own k-mesh, these sums have 0.56 states per eV and atom at the Fermi level.", "The resistivity times λ is 10.6 × 10⁻¹⁶ Ω m² in the ab plane and 23.0 along c, with a harmonic mean of 12.9."]}, "run_times": {"this_property": ["r²SCAN single point with band energies (10 atoms, 256 k-points, bands at 50 k-points): 27 s on 4 vCPUs (Intel Xeon).", "r²SCAN single point with band energies, 6 runs (10 atoms, 256 k-points): from 7 s (bands at 252 k-points) to 22 s (bands at 660 k-points) on 16 vCPUs, summing to 92 s.", "BoltzTraP2, band interpolation and Boltzmann transport, 4 runs (10 atoms, 10 bands): from 10 s (50 irreducible k-points) to 10 s (660 irreducible k-points) on 4 vCPUs (AMD EPYC), summing to 40 s.", "Together these used 29 vCPU-minutes."]}}